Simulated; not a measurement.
{"formula": "CdGa2S4", "space_group": "I-4", "property": "the gap, split-off energies, and Rashba and valley splittings of an insulator", "method": {"name": "a study of the band edges with spin–orbit coupling, starting from the crystal as relaxed in r²SCAN", "program": "dft", "settings": {"functional": "r2SCAN"}, "run_in": "r²SCAN with spin–orbit coupling", "as_run": ["The DFT code calculated the crystal again in r²SCAN with spin–orbit coupling, self-consistently and with no atom moved."], "in_general": "The DFT code finds the band edges self-consistently with spin–orbit coupling, on the ground state's structure. A Rashba or other linear coefficient is half the slope at which the spins' branches part, from where time reversal joins them. In r²SCAN, split-off energies lie typically 5% under the measurements in Carrier and Wei (arXiv:cond-mat/0403409). One giant Rashba splitting matches Sakano's photoemission (arXiv:1205.3005). The gaps are too narrow. The DFT code gives the levels and spins. Our own scripts take their differences and slopes, and take the crystal field out of a split-off energy by Hopfield's model."}, "notes": ["The DFT code calculated the crystal again in r²SCAN with spin–orbit coupling, self-consistently and with no atom moved."], "structure": {"cell": {"a": 5.6, "c": 10.198}, "sites": [["Cd", "2a", 0, 0, 0], ["Ga", "2b", 0, 0, 0.5], ["Ga", "2c", 0, 0.5, 0.25], ["S", "8g", 0.2332, 0.2271, 0.6354]], "relaxed_in": "r²SCAN", "starting_structure": "a measured one from the Crystallography Open Database"}, "values": {"band_gap_with_spin–orbit_coupling_in_r²SCAN_in_eV": 2.7, "split-off_energy_of_the_valence_edge_in_r²SCAN_in_eV": 0.077, "spin_splitting_at_the_valence_edge_in_r²SCAN_in_meV": 14, "linear_coefficient_of_the_valence_edge's_spin_splitting_in_r²SCAN_in_eV_Å": 0.16, "share_of_Rashba's_pattern_in_the_valence_edge's_spins_in_r²SCAN_in_%": 0, "share_of_the_valence_edge's_spins_on_one_axis_in_r²SCAN_in_%": 50, "overall_share_of_the_valence_edge's_spins_on_one_axis_in_r²SCAN_in_%": 50, "split-off_energy_of_the_conduction_edge_in_r²SCAN_in_eV": null, "spin_splitting_at_the_conduction_edge_in_r²SCAN_in_meV": 0, "linear_coefficient_of_the_conduction_edge's_spin_splitting_in_r²SCAN_in_eV_Å": 0.0, "share_of_Rashba's_pattern_in_the_conduction_edge's_spins_in_r²SCAN_in_%": 0, "share_of_the_conduction_edge's_spins_on_one_axis_in_r²SCAN_in_%": null, "overall_share_of_the_conduction_edge's_spins_on_one_axis_in_r²SCAN_in_%": null, "valley_splitting_of_the_valence_edge_in_r²SCAN_in_meV": 0}, "notes_on_the_results": {"notes": ["Band gap with the coupling: 2.70 eV, indirect, from a point near k = (0.03, 0.01, 0) to Γ, against 2.73 eV without it. At the conduction edge's k-point the direct gap is only 2.4 meV wider. Here k is in the reciprocal axes of the conventional cell.", "Without the coupling, the valence edge at Γ has three levels within 19 meV. With it, the second pair of levels there lies 13 meV lower than the first, and the third 85 meV lower. That fits one threefold level which the crystal field has split, with a split-off energy of 77 meV, though the levels' orbitals weren't examined.", "Without the coupling, the conduction edge isn't a threefold level that lies clear of the other bands, so it gets no split-off energy.", "Spins at the valence edge: the band's two branches lie 14 meV apart. The edge lies 0.037 Å⁻¹ from Γ, where time reversal makes them meet, and 2.4 meV higher than the band there. Near Γ they part by 2αk, with a linear coefficient α of 0.16 eV Å across [0 0 1] and next to nothing along it. The spins turn the opposite way to k as k goes round the point, in Dresselhaus's pattern. Their component along any one axis makes up at most 50% of their squared length, with each direction of k weighted by its splitting squared. By the same measure, Rashba's pattern makes up 0%.", "Spins at the conduction edge: the band's two branches lie within 1 meV of each other. Near Γ they have no splitting that is linear in k, or one with a coefficient under 0.05 eV Å."]}, "run_times": {"this_calculation": ["r²SCAN+SOC single point with band energies (7 atoms, 4×4×4 k-mesh, with a search for the band edges over many further k-points): 15 s on 16 vCPUs (AMD EPYC)."]}}